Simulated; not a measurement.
{"formula": "Ca3In2As4", "space_group": "Pnnm", "property": "point defect", "of": {"defect": "As vacancy", "site": ["As", "4g", 0.2576, 0.5708, 0]}, "method": {"name": "DD-RSH-CAM supercell at one k-point, with the atoms held where r²SCAN+rVV10 left them after a search in PBEsol, and corrected for its size", "program": "VASP 6.6.1, with our DFT code for the band gap and the permittivities, our DFT code for the step to the valence-band top, and pydefect 0.10.1 for the correction", "known_error": "Seven anion vacancies' levels were 0.2 eV from measured ones on average. Any check of this hybrid's levels against measurement, here or in the notes, used r²SCAN's step from the supercell's highest filled level to the valence-band top. None was repeated with the hybrid's own step, which is used here. That step is calculated in our DFT code, and is taken to be the same in VASP."}, "notes": ["Charges from +3 to −1 were calculated, in a supercell of 72 atoms whose images lie 10.9 Å apart. There, at one mean-value k-point, away from Γ, VASP relaxed eleven defect structures with PBEsol, and then, with r²SCAN+rVV10, the best at each charge that the defect held. A relaxation stops, often at its first step in the second functional, once it is predicted to gain under 4 meV more in the first or 8 meV in the second, and that gain is counted. One that runs out of steps may have up to 50 meV left. The size correction (after Kumagai and Oba) uses a static permittivity of 16 to 24 by axis. Of two sites it is on the one that is lowest at a charge of +3, by 0.38 eV in PBEsol. Its other charges were started only there, and on another site its levels may differ."], "caution": "Some of these results are doubtful; see the notes after them.", "values": {"host_band_gap_eV": 0.95, "stable_charges": [1, 0, -1], "transition_levels": [{"charges": "+1/0", "above_valence_band_eV": 0.53, "below_conduction_band_eV": 0.42}, {"charges": "0/-1", "above_valence_band_eV": 0.65, "below_conduction_band_eV": 0.3}]}, "structure": {"cell": {"a": 6.606, "b": 16.095, "c": 4.314}, "sites": [["Ca", "2a", 0, 0, 0], ["Ca", "4g", 0.2779, 0.1954, 0], ["In", "4g", 0.14, 0.4117, 0], ["As", "4g", 0.2289, 0.827, 0], ["As", "4g", 0.2576, 0.5708, 0]], "relaxed_in": "r²SCAN+rVV10", "starting_structure": "a calculated one from the Materials Project"}, "ground_state": {"method": "r²SCAN+rVV10", "program": "our DFT code", "energy_above_hull_meV_per_atom": 0, "magnetic_order": "none"}, "notes_on_the_results": {"notes": ["VASP then ran DD-RSH-CAM on three of the defect's structures and on the perfect cell, with the atoms held. Those are the states that were stable in r²SCAN or might become so, and the hybrid hasn't tested any other charge. The valence-band top is the perfect cell's highest level, moved by DD-RSH-CAM's own step from its k-point to the true top, and the gap of 0.9 eV is DD-RSH-CAM's by our DFT code. The step from the perfect cell's highest filled level to the valence-band top is 0.36 eV, by two DD-RSH-CAM runs in our DFT code on r²SCAN+rVV10's structures: the perfect supercell at its one k-point, and the crystal's own cell on a k-mesh. Having only one k-point shifts that level, usually downwards through the exact exchange, and counting the step from it cancels that error. DD-RSH-CAM's share of exact exchange falls from 100% at short range to 10% at long range, which is the inverse of the crystal's electronic permittivity, and is half way between at 0.4 Å.", "As the Fermi level rises through the gap, the defect's charge goes from +1 to 0, then −1. (+1/0) lies 0.53 eV above the valence-band top and 0.42 eV below the conduction-band bottom. (0/−1) lies 0.65 eV above the valence-band top and 0.30 eV below the conduction-band bottom.", "Counting from the valence-band top, the study from r²SCAN+rVV10's energies, in HSE06's gap of 0.9 eV, has (+1/0) at 0.37 eV; (0/−1) at 0.55 eV. That puts (+1/0) 0.50 eV and (0/−1) 0.33 eV below HSE06's conduction-band bottom.", "At a charge of +1, its 2 nearest In (at first 2.64 to 2.68 Å away) move by 0.1 to 0.3 Å inwards, and its 4 nearest Ca (at first 2.92 to 2.95 Å away) move about 0.05 Å outwards. At a charge of 0, with one unpaired electron and 44% of the atoms' spin on two In, its 2 nearest In (at first 2.64 to 2.68 Å away) move by 0.2 to 0.5 Å inwards, and its 4 nearest Ca (at first 2.92 to 2.95 Å away) move about 0.05 Å outwards. At a charge of −1, its 2 nearest In (at first 2.64 to 2.68 Å away) move by 0.3 to 0.5 Å inwards, and its 4 nearest Ca (at first 2.92 to 2.95 Å away) move about 0.05 Å outwards.", "Not every starting structure settled in the search for a distortion that traps an electron at a charge of +1, so a lower state at a charge of 0 may have been missed.", "The charge 0 is stable by only 0.06 eV, which is within this method's error, so it may not be stable at all.", "The remaining notes are on the crystal's structure and ground state.", "Learned potentials relaxed some other structures of this formula and put them higher, and DFT didn't calculate them, so one may still be lower.", "At its size, the gap in r²SCAN+rVV10 is typically 20 to 40% too narrow, by our tests, and can be under half the real one."]}, "run_times": {"this_property": ["Our DFT code, r²SCAN DFPT permittivity and Born charges with their ground state (18 atoms, 84 k-points, further k-points of its own for the field's response): 2.5 min on 16 vCPUs (AMD EPYC).", "Our DFT code, RPA@r²SCAN dielectric matrix at one q-point with its ground state (18 atoms, 2 k-points, 1,913 empty bands, 150 eV screening cutoff): 2.8 min on 16 vCPUs (Intel Xeon).", "Our DFT code, DD-RSH-CAM single point (18 atoms, 32 k-points): 2.8 min on 32 vCPUs (Intel Xeon).", "Our DFT code, DD-RSH-CAM's screened stand-in single point with band energies (18 atoms, 32 k-points, bands at 1 k-point): 2.5 min on 32 vCPUs (Intel Xeon).", "Our DFT code, r²SCAN single point, 2 runs (18 atoms): 15 s (24 k-points) and 22 s (84 k-points) on 4 vCPUs (AMD EPYC).", "Our DFT code, r²SCAN single point with band energies (18 atoms, 48 k-points, bands at 90 k-points): 24 s on 16 vCPUs (AMD EPYC).", "Our DFT code, r²SCAN single point with band energies (18 atoms, 48 k-points, bands at 4 k-points): 20 s on 4 vCPUs (AMD EPYC).", "Our DFT code, HSE06 single point with band energies (18 atoms, 32 k-points, bands at 1 k-point): 1.9 min on 32 vCPUs (Intel Xeon).", "Our DFT code, r²SCAN single point with band energies (18 atoms, 64 k-points, bands at 4 k-points): 21 s on 4 vCPUs (AMD EPYC).", "Our DFT code, r²SCAN DFPT Γ-point phonons, permittivity and Born charges with their ground state (18 atoms, 84 k-points, further k-points of its own for the field's response): 8.8 min on 16 vCPUs (Intel Xeon).", "pydefect, finite-size charge corrections, 12 runs: 1 to 2 s each on 4 vCPUs (AMD EPYC), summing to 19 s.", "Our DFT code, DD-RSH-CAM single point of the perfect supercell for the step to the valence-band top (72 atoms, 1 k-point): 55 s on 16 vCPUs (Intel Xeon).", "Our DFT code, DD-RSH-CAM single point with band edges for the step to the valence-band top (18 atoms, 48 k-points): 66 s on 16 vCPUs (Intel Xeon).", "Its runs, timed or not, include those on the perfect crystal, and the semilocal search for the defect's structures."]}}